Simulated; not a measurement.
{"formula": "Tl3ScS3", "space_group": "P2_1/m", "property": "effective masses", "method": {"name": "r²SCAN+rVV10 without spin–orbit coupling or phonons, as the bare bands' conductivity masses, averaged over each edge's carriers at 300 K", "program": "The DFT code and BoltzTraP2 26.3.1", "known_error": "In our tests against HSE06 with spin–orbit coupling, r²SCAN's mean masses were 8% off for the electrons of 12 semiconductors and 13% off for the holes of nine, which were mostly too light."}, "notes": ["A carrier's mass is the harmonic mean over directions.", "The distance to the next band is the least at one k-point, among the states within 0.1 eV of the edge.", "Spin–orbit coupling on its heavy atoms can change the masses markedly.", "Values are capped at 50 mₑ. A heavier mass is only rough, and the interpolation's noise can make it far too light.", "Coordinates of k are in the reciprocal axes of the conventional cell.", "The remaining notes are on the crystal's structure and ground state.", "Without spin–orbit coupling, a narrow gap in r²SCAN+rVV10 of a compound of Sb, Te, Hg or Tl can be too wide as well as too narrow."], "caution": "Some of these results are doubtful; see the notes after them.", "structure": {"cell": {"a": 8.428, "b": 3.839, "c": 11.313, "beta": 93.29}, "sites": [["Tl", "2e", 0.1118, 0.25, 0.3533], ["Tl", "2e", 0.1576, 0.25, 0.8624], ["Tl", "2e", 0.6603, 0.25, 0.8786], ["Sc", "2e", 0.6112, 0.25, 0.3851], ["S", "2e", 0.1785, 0.25, 0.6055], ["S", "2e", 0.5981, 0.25, 0.6125], ["S", "2e", 0.5911, 0.25, 0.156]], "relaxed_in": "r²SCAN+rVV10", "starting_structure": "a calculated one from the Alexandria database"}, "values": {"electron_mass_mₑ": 0.31, "electron_masses_by_direction_mₑ": {"along b": 0.24, "at 12° from the normal to the ab plane": 0.26, "at 12° from a": 0.56}, "electron_density_of_states_mass_mₑ": 0.53, "effective_density_of_conduction_states_at_300_K_per_cm3": 9.7e+18, "conduction_bottom_at": "near k = (0, 0.47, 0)", "distance_to_the_next_conduction_band_eV": 0.0, "hole_mass_mₑ": 0.43, "hole_masses_by_direction_mₑ": {"along a": 0.22, "along b": 0.42, "normal to the ab plane": "over 50"}, "hole_density_of_states_mass_mₑ": 0.92, "effective_density_of_valence_states_at_300_K_per_cm3": 2.2e+19, "valence_top_at": "zone-boundary point k = (0.5, 0, −0.5)", "distance_to_the_next_valence_band_eV": 0.37}, "ground_state": {"method": "r²SCAN+rVV10", "program": "dft", "energy_above_hull_meV_per_atom": 0, "magnetic_order": "none"}, "notes_on_the_results": {"notes": ["Holes, whose edge lies at the zone-boundary point k = (0.5, 0, −0.5): 0.22 mₑ along a, 0.42 along b and 110 normal to the ab plane, with a harmonic mean of 0.43. Their density-of-states mass, with all bands and valleys, is 0.92 mₑ. At the edge's own wavevector, the next band lies 0.51 eV lower. Among the states within 0.1 eV of the edge, that vertical distance falls to about 0.37 eV.", "A check of the slopes at some points suggests that the interpolation makes the electrons about 9% too light."]}, "run_times": {"this_property": ["r²SCAN+rVV10 single point with band energies, 6 runs (14 atoms, 24 k-points): from 6 s (bands at 46 k-points) to 22 s (bands at 320 k-points) on 16 vCPUs, summing to 97 s.", "r²SCAN+rVV10 single point with band energies (14 atoms, 24 k-points, bands at 1 k-point): 12 s on 4 vCPUs (Intel Xeon).", "BoltzTraP2, band interpolation and Boltzmann transport (14 atoms, 4 bands, 701 irreducible k-points): 25 s on 4 vCPUs (AMD EPYC).", "Together these used 28 vCPU-minutes."]}}